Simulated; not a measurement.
{"formula": "W2Rh9Cu", "space_group": "P4/mmm", "property": "optical response and colour of a metal", "method": {"name": "r²SCAN", "program": "dft", "known_error": "In our tests on 21 metals, its reflectance near 633 nm missed the measured one by 4 percentage points in the median, but by 19 to 28 in copper, TiN and AuAl₂, and in an earlier test by 38 in VN."}, "notes": ["The spectrum is that of independent particles, without local fields or spin–orbit coupling. The free electrons' damping isn't calculated, but taken as 0.1 eV. The transitions between bands are smeared by 0.1 eV, and their lifetimes, which would smooth peaks and dips, are left out.", "A reflectance is a flat surface's at normal incidence, and the colour is that of its mirror reflection in daylight. They and ε are means over polarisations. The film is free-standing and has that mean ε, and the sunlight is AM1.5G. The sphere is far smaller than the wavelength, and a value for a range is a mean over photon energy.", "The lowest plasmon is taken as the first energy at which ε₁ rises through zero with an ε₂ under 2, or under 5 if that zero is sharp. The strongest peak of energy loss can lie far higher. Over 8 eV ε₁ often grazes zero, so the plasmon can be many eV wide, and another zero could have counted. Its energy hasn't been tested against measurement."], "structure": {"cell": {"a": 3.824, "c": 11.369}, "sites": [["W", "2g", 0, 0, 0.3249], ["Rh", "1c", 0.5, 0.5, 0], ["Rh", "2e", 0, 0.5, 0.5], ["Rh", "2h", 0.5, 0.5, 0.3345], ["Rh", "4i", 0, 0.5, 0.1684], ["Cu", "1a", 0, 0, 0]], "relaxed_in": "r²SCAN", "starting_structure": "a calculated one from the Alexandria database"}, "values": {"unscreened_plasma_energy_of_free_electrons_eV": 5.16, "least_unscreened_plasma_energy_over_polarisations_eV": 4.22, "polarisation_of_plasmon_and_onset": "across c", "lowest_plasmon_eV": 9.8, "interband_onset_eV": null, "reflectance_percent": {"450 nm": 69, "550 nm": 72, "633 nm": 68, "650 nm": 68}, "permittivity_at_633_nm": {"ε1": -2.1, "ε2": 52}, "interband_ε2": {"0.5 eV": 62, "0.75 eV": 65, "1 eV": 72, "1.25 eV": 67, "1.5 eV": 58, "2 eV": 53, "3 eV": 27, "5 eV": 7.0}, "plasmonic_quality_−ε1/ε2_at_633_nm": 0.04, "colour_CIELAB": {"L*": 87, "a*": -2, "b*": 1, "C*": 2}, "sunlight_absorbed_by_an_opaque_piece_percent": 30, "daylight_through_a_10_nm_film_percent": 7, "width_of_hyperbolic_range_eV": 0.0, "absorption_of_a_small_sphere_in_water_um2_per_um3": {"400 to 700 nm": 6.6, "700 to 1350 nm": 2.3}, "mean_interband_ε2_from_800_to_2500_nm": 66}, "ground_state": {"method": "r²SCAN", "program": "dft", "energy_above_hull_meV_per_atom": 12, "magnetic_order": "none"}, "notes_on_the_results": {"notes": ["The free electrons' plasma energy is 5.16 eV (5.6 across c and 4.2 along c). The plasmon is given for light polarised across c, where the crystal conducts best. That polarisation's ε₁ first rises through zero at 0.71 eV, but with an ε₂ of 69 that is too damped to count as a plasmon. The lowest zero that is sharp, or has little loss, is the plasmon at 9.80 eV.", "Up to 8 eV, the mean ε₂ of the transitions between bands has a local peak of 72 at 1.0 eV. For light polarised across c, the ε₂ of the transitions between bands is already over 1 at 0.3 eV, the lowest energy that is looked at, so no onset is given. A clear window, in which it stays under 1 just above the plasmon, is looked for only where the plasmon lies under 5 eV.", "At 633 nm, by axis, ε is −4.5 + 48i across c and 2.7 + 60i along c.", "The absorption of a small sphere of it in water has no strong, clear peak between 0.5 and 5 eV, but rises to 52 μm² per μm³ by 5 eV. The sphere's plasmon needs ε₁ near −3.5 and a small ε₂.", "From 1.68 eV to 1.99 eV, ε₁ is negative for one polarisation and positive for another, and that is the widest of several such stretches. But to count as hyperbolic it has to be larger in size than ε₂ in both, and no such range is 0.05 eV wide. Within that stretch it comes nearest at 1.88 eV, where ε is −4.7 + 49i across c and 5.2 + 55i along c."]}, "run_times": {"this_property": ["r²SCAN single point with independent-particle optics (12 atoms, 384 k-points, 192-point k-mesh for the optics, 210 bands, k·p interpolation between the k-points): 3.8 min on 4 vCPUs (Intel Xeon)."]}}